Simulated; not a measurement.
{"formula": "TlAg2AsS4", "space_group": "I222", "property": "phonon spectrum", "method": {"name": "harmonic phonons by finite displacements in r²SCAN", "program": "The DFT code for the forces and phonopy 4.13 for the interpolation, with our own scripts for the force constants and sums", "known_error": "In our tests of r²SCAN on insulators without moments, the highest optical frequency at Γ, without any longitudinal shift, was typically 1.3% from the measured one (91 crystals) and the entropy at 298 K 1.2% (62), with nine in ten within about 6 and 4%, but one soft polar mode was 30% too low."}, "notes": ["The force constants are from frozen waves at 5 distinct wavevectors, on a superlattice that is at least 12 Å across.", "The LO–TO splitting is from Born charges and ε∞ found by perturbation theory with r²SCAN.", "The optical frequencies at Γ are without the shift of the longitudinal modes.", "The sums over the modes are given whether or not the crystal survives to each temperature, and leave out anharmonicity and thermal expansion.", "An instability between the calculated wavevectors could be missed, as could a weak one to a uniform strain.", "The Debye temperature is that of a Debye spectrum with the same mean frequency, and can lie far from the usual one, which rests on the sound waves.", "A negative frequency is an imaginary one.", "Wavevectors q are in the reciprocal axes of the conventional cell.", "The vibrations are calculated without spin–orbit coupling, which can shift them with such heavy atoms.", "The remaining notes are on the crystal's structure and ground state.", "r²SCAN puts Cu's and Ag's filled d levels too high, so such a compound's gap is typically 0.6 to 1.1 eV too narrow, and can close."], "caution": "Some of these results are doubtful; see the notes after them.", "structure": {"cell": {"a": 6.71, "b": 6.933, "c": 8.214}, "sites": [["Tl", "2a", 0, 0, 0], ["Ag", "4j", 0, 0.5, 0.1972], ["As", "2c", 0, 0, 0.5], ["S", "8k", 0.1882, 0.1866, 0.3502]], "relaxed_in": "r²SCAN", "starting_structure": "a calculated one from the Alexandria database"}, "values": {"has_imaginary_modes": false, "highest_frequency_cm-1": 408, "optical_frequencies_at_gamma_cm-1": [14, 25, 31, 41, 43, 55, 71, 81, 85, 125, 164, 166, 185, 209, 241, 247, 259, 363, 377, 389, 390], "highest_longitudinal_frequency_at_gamma_cm-1": 408, "frequencies_at_zone_boundary_cm-1": {"q = (1/2, 1/2, 0)": [22, 23, 33, 35, 38, 40, 43, 46, 79, 86, 89, 93, 108, 142, 164, 185, 228, 241, 247, 258, 365, 387, 389, 393], "q = (0, 0, 1)": [24, 24, 27, 37, 43, 47, 47, 51, 83, 91, 102, 104, 125, 156, 165, 170, 192, 252, 256, 262, 361, 385, 391, 396], "q = (0, 1/2, 1/2)": [28, 29, 31, 36, 38, 39, 40, 52, 62, 86, 102, 104, 117, 152, 167, 180, 205, 244, 254, 262, 362, 381, 390, 403], "q = (1/2, 0, 1/2)": [28, 28, 32, 34, 39, 45, 48, 50, 76, 86, 89, 101, 119, 136, 151, 193, 229, 241, 244, 259, 365, 384, 391, 401]}, "dispersion_cm-1": {"(ζ, 0, 0)": {"ζ = 0": [0, 0, 0, 14, 25, 31, 41, 45, 55, 71, 85, 97, 125, 164, 166, 185, 209, 241, 255, 259, 363, 377, 390, 408], "ζ = 1/4*": [7, 23, 27, 28, 30, 40, 41, 59, 64, 71, 84, 98, 122, 146, 164, 185, 214, 242, 253, 261, 364, 381, 390, 404], "ζ = 1/2*": [18, 28, 34, 35, 35, 40, 42, 47, 85, 86, 91, 102, 119, 131, 163, 182, 226, 239, 245, 263, 364, 386, 391, 394], "ζ = 3/4*": [25, 28, 30, 37, 41, 41, 46, 53, 64, 92, 101, 104, 120, 154, 167, 175, 201, 251, 254, 257, 363, 387, 390, 395], "ζ = 1": [24, 24, 27, 37, 43, 47, 47, 51, 83, 91, 102, 104, 125, 156, 165, 170, 192, 252, 256, 262, 361, 385, 391, 396]}, "(0, ζ, 0)": {"ζ = 0": [0, 0, 0, 22, 25, 31, 41, 43, 71, 80, 81, 92, 126, 164, 166, 185, 209, 241, 247, 267, 363, 377, 389, 407], "ζ = 1/4*": [16, 21, 24, 29, 30, 38, 38, 43, 75, 76, 86, 92, 123, 165, 165, 181, 205, 242, 249, 267, 362, 378, 391, 404], "ζ = 1/2*": [26, 27, 30, 35, 36, 39, 40, 55, 73, 83, 97, 98, 119, 164, 166, 171, 197, 245, 252, 266, 361, 380, 393, 398], "ζ = 3/4*": [24, 27, 30, 36, 39, 42, 46, 54, 80, 89, 101, 104, 121, 161, 164, 169, 192, 250, 255, 264, 361, 383, 393, 396], "ζ = 1": [24, 24, 27, 37, 43, 47, 47, 51, 83, 91, 102, 104, 125, 156, 165, 170, 192, 252, 256, 262, 361, 385, 391, 396]}, "(0, 0, ζ)": {"ζ = 0": [0, 0, 0, 14, 25, 31, 41, 43, 55, 81, 85, 93, 125, 164, 166, 193, 214, 241, 247, 259, 363, 389, 390, 395], "ζ = 1/4*": [-13, 15, 23, 23, 27, 31, 41, 41, 63, 85, 86, 91, 125, 161, 165, 192, 214, 242, 248, 260, 365, 390, 392, 394], "ζ = 1/2*": [-9, 23, 26, 32, 35, 39, 40, 45, 76, 87, 89, 95, 123, 155, 166, 180, 210, 246, 252, 262, 365, 390, 393, 393], "ζ = 3/4*": [20, 25, 28, 35, 41, 44, 45, 49, 82, 89, 99, 102, 123, 157, 166, 168, 200, 250, 255, 263, 363, 387, 392, 395], "ζ = 1": [24, 24, 27, 37, 43, 47, 47, 51, 83, 91, 102, 104, 125, 156, 165, 170, 192, 252, 256, 262, 361, 385, 391, 396]}}, "density_of_states": {"bin_width_cm-1": 25, "percent_of_modes": [4, 26, 6, 12, 6, 2, 7, 4, 3, 6, 7, 0, 0, 0, 4, 11, 1]}, "mean_frequency_cm-1": 156, "mean_frequency_by_element_cm-1": {"Tl": 41, "Ag": 61, "As": 215, "S": 218}, "debye_temperature_of_the_mean_frequency_K": 300, "widest_gap_cm-1": 94, "branch_groups": [{"branches": 17, "range_cm-1": [0, 229], "kinetic_energy_percent": {"S": 38, "Ag": 34, "Tl": 18, "As": 11}}, {"branches": 3, "range_cm-1": [239, 267], "kinetic_energy_percent": {"S": 87}}, {"branches": 1, "range_cm-1": [361, 365], "kinetic_energy_percent": {"S": 100}}, {"branches": 3, "range_cm-1": [377, 408], "kinetic_energy_percent": {"S": 66, "As": 34}}], "zero_point_energy_meV_per_atom": 29.0, "vibrational_free_energy_meV_per_atom": {"50 K": 27, "100 K": 19, "200 K": -10, "298 K": -49, "600 K": -211, "1000 K": -486}, "vibrational_entropy_J_per_K_mol_atoms": {"50 K": 10.6, "100 K": 20.3, "200 K": 33.7, "298 K": 42.7, "600 K": 59.4, "1000 K": 72.0}, "isochoric_heat_capacity_J_per_K_mol_atoms": {"50 K": 11.4, "100 K": 16.8, "200 K": 21.6, "298 K": 23.2, "600 K": 24.5, "1000 K": 24.8}, "isochoric_specific_heat_at_298_K_J_per_g_K": 0.298, "mean_on_site_force_constant_N_per_m": {"Tl": 25, "Ag": 44, "As": 286, "S": 114}, "rms_displacement_along_one_axis_at_298_K_Å": null, "rms_displacement_along_one_axis_at_0_K_Å": null, "rms_displacement_by_axis_at_298_K_Å": null}, "ground_state": {"method": "r²SCAN", "program": "dft", "energy_above_hull_meV_per_atom": 0, "magnetic_order": "none"}, "notes_on_the_results": {"notes": ["No mode is imaginary at the wavevectors that were calculated. Between them the interpolation dips to 15i cm⁻¹ in a few modes, which is probably its own error. Calculated directly at q = (0, 0, 2/5), where it gave 15i, the lowest mode is 17 cm⁻¹.", "The zone's boundary is listed only where a wave doubles the cell. The softest mode there has 74% of its kinetic energy on Tl, 15% on Ag and 10% on S. Tl moves furthest.", "The displacements are unsettled and may be far off, and the sums at 50 to 200 K are less sure than the rest, since they rest on the longest waves, which the interpolation makes too soft.", "The dispersion's lines are in the reciprocal axes of the conventional cell, and run from Γ up to the wave that doubles the primitive cell. A point with * is interpolated, which is least sure for the lowest branches, and can make a real mode imaginary. At ζ = 0 the longitudinal modes have their shift for that direction. Here the interpolation may well make the lowest modes too soft."]}, "run_times": {"this_property": ["r²SCAN single point, 2 runs (8 atoms): 40 s (300 k-points) and 44 s (360 k-points) on 4 vCPUs (Intel Xeon).", "r²SCAN single point, 64 runs: from 11 s (8 atoms, 360 k-points) to 3.2 min (40 atoms, 60 k-points) on 16 vCPUs, summing to 56 min.", "r²SCAN DFPT permittivity and Born charges with their ground state (8 atoms, 5×5×5 k-mesh, further k-points of its own for the field's response): 28 s on 16 vCPUs (Intel Xeon).", "phonopy, phonon spectrum and thermal properties from given force constants (8 atoms): 3 s on 4 vCPUs (AMD EPYC).", "phonopy, phonon density of states from given force constants (8 atoms): 2 s on 4 vCPUs (AMD EPYC).", "phonopy, phonon dispersion from given force constants (8 atoms): 1 s on 4 vCPUs (AMD EPYC).", "Together these used 15 vCPU-hours."]}}